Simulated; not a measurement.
{"formula": "Li2PaTi2S6", "space_group": "C2/m", "property": "band gap", "method": {"name": "HSE06, without phonons or spin–orbit coupling", "program": "dft", "known_error": "We have no test on such magnets, and in our tests on four magnetic dioxides of actinides HSE06 missed the measured gap by 0.3 eV on average."}, "notes": ["Whether the gap is direct is judged in the zone of the magnetic cell, which is twice as large as the crystal's primitive cell and folds its bands.", "HSE06 can hold up moments and open a false gap in a compound that is really a metal, as many with one d electron or a mixed valence are.", "HSE06 with spin–orbit coupling isn't set up here for magnets.", "Spin–orbit coupling, which is left out, splits a partly filled f shell, and may change this gap markedly.", "The remaining notes are on the crystal's structure and ground state.", "Few compounds of Pa have been made, so a missing competing phase is likelier than usual.", "A partly filled 5f shell has several states in r²SCAN, and a calculation can end in one that is up to 0.1 eV per atom above the lowest, with another gap and another ranking of the magnetic orders.", "r²SCAN puts the filled 5f levels of protactinium too high and the empty ones too low, which can close a gap.", "Without a U, r²SCAN can turn an insulating sulfide or selenide with moments into a metal, as r²SCAN did GaV₄S₈ in our tests, though most such metals had no gap in HSE06 either.", "r²SCAN can give a metal moments that are too large, or that the real one lacks, and can choose the wrong order."], "caution": "The crystal's structure or ground state is in some doubt; see the notes after the results.", "structure": {"cell": {"a": 6.302, "b": 10.997, "c": 6.534, "beta": 108.95}, "sites": [["Li", "4g", 0, 0.1691, 0], ["Pa", "2c", 0, 0, 0.5], ["Ti", "4h", 0, 0.3356, 0.5], ["S", "4i", 0.2684, 0, 0.2614], ["S", "8j", 0.2498, 0.3235, 0.2642]], "relaxed_in": "r²SCAN", "starting_structure": "a calculated one from the Alexandria database"}, "values": {"band_gap_eV": 0.42, "gap_type": "direct", "least_direct_gap_eV": 0.42, "band_gap_with_spin_orbit_eV": null}, "ground_state": {"method": "r²SCAN", "program": "dft", "energy_above_hull_meV_per_atom": 32, "band_gap_eV": 0.0, "band_gap_with_spin_orbit_eV": 0.0, "magnetic_order": "antiferromagnetic", "kind_of_order_is_decided_in_this_method": false}, "notes_on_the_results": {"notes": ["The remaining notes are on the crystal's structure and ground state.", "The ground state's moments on protactinium are the spins alone, without the orbital moments that spin–orbit coupling brings. The real moments on protactinium, and their order, may be quite different, or they may vanish.", "The magnetic order is undecided, since the lowest states are too close to rank with confidence."]}, "run_times": {"this_property": ["HSE06 single point with band energies, 3 runs (22 atoms, 45 k-points, spin-polarised): from 8.7 min (bands at 5 k-points) to 14 min (bands at 9 k-points) on 32 vCPUs (Intel Xeon), summing to 33 min.", "PBEsol+U single point, 2 runs (22 atoms, 9 k-points, spin-polarised): 13 to 69 s each on 4 vCPUs (Intel Xeon).", "PBEsol+U search for the lowest filling of the orbitals (22 atoms, 9 k-points, spin-polarised, light settings): 2.1 min on 4 vCPUs (Intel Xeon).", "Together these used 18 vCPU-hours."]}}